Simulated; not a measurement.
{"formula": "BaSn2O2(OH)2", "space_group": "P2_1/m", "property": "point defect", "of": {"defect": "Cl on O's site", "site": ["O", "2e", 0.5289, 0.25, 0.3593]}, "method": {"name": "HSE06 supercell at one k-point, with the atoms held where r²SCAN+rVV10 left them after a search in PBEsol, and corrected for its size", "program": "VASP 6.6.1, with our DFT code for the band gap and the permittivities, and pydefect 0.10.1 for the correction"}, "notes": ["Charges from +3 to −1 were calculated, in a supercell of 72 atoms whose images lie 10.3 Å apart. There, at one mean-value k-point, away from Γ, VASP relaxed 17 defect structures with PBEsol, and then, with r²SCAN+rVV10, the best at each charge that the defect held. A relaxation stops, often at its first step in the second functional, once it is predicted to gain under 4 meV more in the first or 8 meV in the second, and that gain is counted. One that runs out of steps may have up to 50 meV left. The size correction (after Kumagai and Oba) uses a static permittivity of 7.1 to 15.0 by axis. Of three sites it is on the one that is lowest at a charge of +1, by 0.27 and 0.30 eV in PBEsol. Its other charges were started only there, and on another site its levels may differ. Of the four sites that O has, only three were calculated.", "VASP then ran HSE06 on three of the defect's structures and on the perfect cell, with the atoms held. Those are the states that were stable in r²SCAN or might become so, and the hybrid hasn't tested any other charge. The valence-band top is the perfect cell's highest level, moved by r²SCAN's step from its k-point to the true top, and the gap of 2.7 eV is HSE06's by our DFT code. These values leave out spin–orbit coupling, which hardly changes the ground state's gap.", "Only the nearest neighbours are listed, so longer bonds may be left out.", "The remaining notes are on the crystal's structure and ground state.", "The gap in r²SCAN+rVV10 is typically 20 to 30% too narrow, by our tests."], "caution": "Some of these results are doubtful; see the notes after them.", "values": {"host_band_gap_eV": 2.65, "stable_charges": [1, -1], "transition_levels": [{"charges": "+1/-1", "above_valence_band_eV": 1.95, "below_conduction_band_eV": 0.7}]}, "structure": {"cell": {"a": 7.181, "b": 5.731, "c": 7.514, "beta": 108.46}, "sites": [["Ba", "2e", 0.191, 0.25, 0.4351], ["Sn", "2e", 0.0873, 0.25, 0.8927], ["Sn", "2e", 0.6475, 0.25, 0.1425], ["O", "2e", 0.5289, 0.25, 0.3593], ["O", "2e", 0.7942, 0.25, 0.7081], ["O", "4f", 0.1466, 0.5013, 0.7247], ["H", "2e", 0.6348, 0.25, 0.4805], ["H", "2e", 0.7042, 0.25, 0.7808]], "relaxed_in": "r²SCAN+rVV10", "starting_structure": "a measured one from the Crystallography Open Database"}, "ground_state": {"method": "r²SCAN+rVV10", "program": "our DFT code", "energy_above_hull_meV_per_atom": 30, "magnetic_order": "none"}, "notes_on_the_results": {"notes": ["As the Fermi level rises through the gap, the defect's charge goes from +1 to −1. (+1/−1) lies 1.95 eV above the valence-band top and 0.70 eV below the conduction-band bottom. It takes more than one electron at once (negative U), and there the charge 0 lies 0.58 eV higher by a hydrogen-like estimate.", "Counting from the valence-band top, the study from r²SCAN+rVV10's energies, in the same gap, has (+1/−1) at 1.76 eV.", "At a charge of +1, it has 1 H at 1.90 Å, where O had 1 H at 0.98 Å, and one H atom has moved 1.0 Å away from the defect's site. At a charge of −1, it has 1 Sn at 2.47 Å, 1 Ba at 2.96 Å and 1 H at 3.00 Å, where O had 1 H at 0.98 Å, 1 Sn at 2.06 Å and 1 Ba at 2.66 Å (of which 1 H is now 3.35 Å away), and lies 0.4 Å off the site, and one H atom has moved 2.6 Å away from the defect's site.", "At a charge of +1, HSE06 leaves a force of 0.7 eV/Å, net of any in the perfect cell, on an atom, so that state might gain up to some tenths of an eV by relaxing.", "At a charge of −1 the extra electrons spread widely from each of the search's usual starting structures that settled in PBEsol, whose conduction band lies too low. So three distorted starting structures were relaxed again at a k-point where that band lies 0.42 eV higher. The lowest structure that kept those electrons localised was relaxed in r²SCAN+rVV10 at the usual k-point, and kept them there too.", "HSE06 often makes so wide a gap too narrow, by a few tenths of an eV or, in the widest, by over 2 eV, so levels may lie further from one edge or both than is given, and one just inside the true gap may be missed.", "The remaining notes are on the crystal's structure and ground state.", "The crystal's relaxation began in space group P2_1 with 18 atoms in the primitive cell, and ended within 0.03 Å of the higher symmetry of space group P2_1/m."], "on_the_method": {"known_error": "Twenty donors' levels were 0.13 eV from measured ones on average, but the eight deeper than 0.1 eV were 0.3 off and the worst 1.2."}}, "run_times": {"this_property": ["Our DFT code, r²SCAN single point (18 atoms, 36 k-points): 29 s on 4 vCPUs (AMD EPYC).", "Our DFT code, r²SCAN single point (18 atoms, 150 k-points): 12 s on 16 vCPUs (AMD EPYC).", "Our DFT code, r²SCAN single point with band energies, 2 runs (18 atoms, 36 k-points): 11 s (bands at 47 k-points) and 18 s (bands at 93 k-points) on 16 vCPUs (AMD EPYC).", "Our DFT code, r²SCAN single point with band energies (18 atoms, 36 k-points, bands at 27 k-points): 45 s on 4 vCPUs (AMD EPYC).", "Our DFT code, HSE06 single point with band energies (18 atoms, 36 k-points, bands at 2 k-points): 88 s on 16 vCPUs (AMD EPYC).", "Our DFT code, r²SCAN single point with band energies (18 atoms, 64 k-points, bands at 4 k-points): 38 s on 4 vCPUs (Intel Xeon).", "Our DFT code, r²SCAN DFPT Γ-point phonons, permittivity and Born charges with their ground state (18 atoms, 60 k-points, further k-points of its own for the field's response): 46 s on 16 vCPUs (AMD EPYC).", "pydefect, finite-size charge corrections, 19 runs: 2 to 3 s each on 4 vCPUs (AMD EPYC), summing to 44 s.", "Its runs, timed or not, include those on the perfect crystal, and the semilocal search for the defect's structures."]}}